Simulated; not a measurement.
{"material": "amorphous Si₀.₇Ta₀.₃O₂.₁₅ on Ge", "family": "amorphous insulators on silicon, germanium and other cubic channels", "design": {"channel": "Ge", "host": "Si", "guest": "Ta", "share": 0.3, "nitrogen": 0}, "what": "one periodic stack of amorphous Si₀.₇Ta₀.₃O₂.₁₅ and Ge(001), with two interfaces", "formula": "Ta12Ge88O102Si28", "method": "A stack is periodic, with two abrupt interfaces on Ge(001), and has no native oxide, interlayer, hydrogen or fixed charge. The insulator has just enough extra anions to take the electrons of the faces' cut bonds. The insulator was melted and quenched between the faces by the learned potential PET-MAD, with every mass set to 25 u, under restraints that keep the channel whole, its back bonds free of anions, the anions apart and the film unpolarised. Then r²SCAN relaxed it for up to about eight steps at one k-point, with the channel's inner planes held, and lined up the two sides by the potentials at their atoms. The insulator's edges are medians over 6 cells of the glass alone, which PET-MAD quenched and r²SCAN relaxed. They are from PBE0 with 1/ε∞ of exact exchange, in one snapshot of PET-MAD's zero-point and 300 K vibrations. The channel's edges are HSE06's at r²SCAN's lattice, with the valence edge raised as spin–orbit coupling raises r²SCAN's. The code is our DFT code, but for the channel's lattice and spin–orbit shift and the glass's ε∞, which are VASP's.", "check_against_measurements": {"summary": "This method failed its check, against internal photoemission from one group on 12 channels and photoemission from seven groups on silicon. Between channels, a change in the insulator's conduction edge over the channel's valence edge was 0.68 eV off (root mean square), where 0.5 was allowed and predicting no change gives 0.70. A change of insulator was 0.69 eV off for electrons, against 0.64, and 0.87 for holes, against 0.92. Without silica, both were about twice as far off as predicting no change. Against internal photoemission, the conduction edges of insulators other than silica lay 0.5 eV too low on silicon, on average, and 0.5 eV too high on germanium. Barriers for holes were 0.7 eV too high on average, and Al₂O₃'s and HfO₂'s on silicon 0.9 to 2.3 eV too high. Nine of the alloy channels weren't compared, SiGe among them. The channel's gap, which the barrier for electrons subtracts, is unchecked, as are the density, the permittivity and the bonds.", "properties": {}}, "caveats": ["The potential feels no long-range field, and it sets where the ions near the interface end up, and so the interface's dipole. Melting eight pairs again in r²SCAN moved their mean barriers by up to 0.7 eV, and the standard errors leave that out.", "A stack has a gap if r²SCAN gives it over 0.3 eV at its one k-point. The others are averaged in, and the mean is unsound if they are the majority.", "By our own rule, a cell is partly crystallised if its cations' strongest Bragg peak is over half a perfect crystal's. Glassy ones have 0.15 to 0.4 of it, and some lie between.", "The hybrid's gaps of these glasses can miss those of real films by about 2 eV either way. Silica's is 9.9 eV against a measured 8.9 (Afanas'ev and Stesmans, 2000)."], "this_stack": {"electron_barrier_ev": 2.354, "hole_barrier_ev": 5.062, "r2scan_gap_at_one_k_point_ev": 0.483}, "mean_of_all_stacks": {"electron_barrier_ev": 2.737, "hole_barrier_ev": 4.68, "percent_with_a_gap": 90.0}, "partly_crystallised": false, "strongest_bragg_peak_of_the_cations": 0.187, "mean_atom_of_the_channel_faces": {"bonds_to_insulator_anions": 2.0, "bonds_to_insulator_cations": 0.0, "bonds_along_the_face": 0.0, "share_with_under_four_bonds": 0.062}, "largest_force_left_ev_angstrom": 0.049, "quench_ps": 13.8, "structure_from_learned_potential": {"lattice_angstrom": [[11.361, 0.0, 0.0], [0.0, 11.361, 0.0], [0.0, 0.0, 32.15]], "sites_fractional": [["Ge", 0.9978, 0.9853, 0.4293], ["Ge", 0.1945, 0.2068, 0.4402], ["Ge", 0.9459, 0.5077, 0.457], ["Ge", 0.2606, 0.7612, 0.4461], ["Ge", 0.4558, 0.9853, 0.439], ["Ge", 0.8063, 0.2415, 0.4542], ["Ge", 0.5013, 0.4537, 0.427], ["Ge", 0.7799, 0.793, 0.443], ["Ge", 0.1036, 0.3841, 0.407], ["Ge", 0.3552, 0.1269, 0.3946], ["Ge", 0.1337, 0.8592, 0.3933], ["Ge", 0.3748, 0.6183, 0.4014], ["Ge", 0.6576, 0.3494, 0.3945], ["Ge", 0.8692, 0.122, 0.3936], ["Ge", 0.6185, 0.881, 0.4013], ["Ge", 0.8698, 0.6361, 0.3993], ["Ge", 0.9982, 0.2562, 0.3549], ["Ge", 0.2448, 0.9959, 0.3509], ["Ge", 0.9993, 0.744, 0.3527], ["Ge", 0.2434, 0.4941, 0.3575], ["Ge", 0.4955, 0.2507, 0.354], ["Ge", 0.7403, 0.9975, 0.3534], ["Ge", 0.5011, 0.7455, 0.3561], ["Ge", 0.7515, 0.5038, 0.3532], ["Ge", 0.125, 0.125, 0.3092], ["Ge", 0.375, 0.375, 0.3092], ["Ge", 0.125, 0.625, 0.3092], ["Ge", 0.375, 0.875, 0.3092], ["Ge", 0.625, 0.125, 0.3092], ["Ge", 0.875, 0.375, 0.3092], ["Ge", 0.625, 0.625, 0.3092], ["Ge", 0.875, 0.875, 0.3092], ["Ge", 0.0, 0.0, 0.265], ["Ge", 0.25, 0.25, 0.265], ["Ge", 0.0, 0.5, 0.265], ["Ge", 0.25, 0.75, 0.265], ["Ge", 0.5, 0.0, 0.265], ["Ge", 0.75, 0.25, 0.265], ["Ge", 0.5, 0.5, 0.265], ["Ge", 0.75, 0.75, 0.265], ["Ge", 0.125, 0.375, 0.2209], ["Ge", 0.375, 0.125, 0.2209], ["Ge", 0.125, 0.875, 0.2209], ["Ge", 0.375, 0.625, 0.2209], ["Ge", 0.625, 0.375, 0.2209], ["Ge", 0.875, 0.125, 0.2209], ["Ge", 0.625, 0.875, 0.2209], ["Ge", 0.875, 0.625, 0.2209], ["Ge", 0.0, 0.25, 0.1767], ["Ge", 0.25, 0.0, 0.1767], ["Ge", 0.0, 0.75, 0.1767], ["Ge", 0.25, 0.5, 0.1767], ["Ge", 0.5, 0.25, 0.1767], ["Ge", 0.75, 0.0, 0.1767], ["Ge", 0.5, 0.75, 0.1767], ["Ge", 0.75, 0.5, 0.1767], ["Ge", 0.125, 0.125, 0.1325], ["Ge", 0.375, 0.375, 0.1325], ["Ge", 0.125, 0.625, 0.1325], ["Ge", 0.375, 0.875, 0.1325], ["Ge", 0.625, 0.125, 0.1325], ["Ge", 0.875, 0.375, 0.1325], ["Ge", 0.625, 0.625, 0.1325], ["Ge", 0.875, 0.875, 0.1325], ["Ge", 0.0019, 0.0062, 0.084], ["Ge", 0.2511, 0.246, 0.0877], ["Ge", 0.0075, 0.4997, 0.0871], ["Ge", 0.2533, 0.7459, 0.0856], ["Ge", 0.5133, 0.9883, 0.0886], ["Ge", 0.7601, 0.2408, 0.0881], ["Ge", 0.4974, 0.5029, 0.0907], ["Ge", 0.7574, 0.7456, 0.0891], ["Ge", 0.1289, 0.3734, 0.0412], ["Ge", 0.3952, 0.1243, 0.0498], ["Ge", 0.1335, 0.8778, 0.0423], ["Ge", 0.3822, 0.617, 0.0406], ["Ge", 0.6388, 0.3835, 0.0548], ["Ge", 0.8797, 0.1342, 0.034], ["Ge", 0.6375, 0.8598, 0.0418], ["Ge", 0.8915, 0.636, 0.0445], ["Ge", 0.9781, 0.3064, 0.9877], ["Ge", 0.2873, 0.9911, 0.0062], ["Ge", 0.9894, 0.7809, 0.9968], ["Ge", 0.2841, 0.461, 0.9965], ["Ge", 0.508, 0.2746, 0.0118], ["Ge", 0.7667, 0.977, 0.9949], ["Ge", 0.5556, 0.6894, 0.0005], ["Ge", 0.7657, 0.4967, 0.0098], ["O", 0.3974, 0.8402, 0.6578], ["Si", 0.2087, 0.5681, 0.6827], ["O", 0.2715, 0.2581, 0.9164], ["O", 0.6058, 0.2949, 0.8935], ["Si", 0.1144, 0.7513, 0.6281], ["O", 0.1229, 0.8361, 0.8877], ["Si", 0.382, 0.8038, 0.9423], ["O", 0.8441, 0.3897, 0.4472], ["O", 0.3669, 0.0024, 0.7939], ["Ta", 0.4554, 0.1043, 0.5934], ["O", 0.8579, 0.4053, 0.9778], ["Si", 0.657, 0.121, 0.7293], ["O", 0.9155, 0.1812, 0.4881], ["O", 0.803, 0.6305, 0.6747], ["O", 0.5943, 0.1372, 0.5572], ["O", 0.4982, 0.0884, 0.4786], ["Si", 0.2535, 0.5644, 0.5919], ["O", 0.8688, 0.171, 0.5663], ["O", 0.7684, 0.7308, 0.9254], ["Si", 0.2509, 0.0887, 0.8031], ["O", 0.4991, 0.5971, 0.7762], ["Si", 0.3602, 0.7201, 0.8617], ["O", 0.2537, 0.7472, 0.9498], ["O", 0.2402, 0.5002, 0.637], ["O", 0.366, 0.8752, 0.462], ["Si", 0.1446, 0.97, 0.8773], ["Si", 0.2236, 0.1999, 0.5372], ["Si", 0.576, 0.7025, 0.7565], ["O", 0.795, 0.1628, 0.9054], ["Ta", 0.1487, 0.0943, 0.7033], ["O", 0.3596, 0.1489, 0.5451], ["O", 0.6828, 0.0104, 0.9498], ["O", 0.2778, 0.2182, 0.8233], ["Ta", 0.7302, 0.6819, 0.8765], ["O", 0.1643, 0.8823, 0.6364], ["Si", 0.1722, 0.3597, 0.9174], ["O", 0.404, 0.8259, 0.8924], ["O", 0.7706, 0.207, 0.736], ["O", 0.7612, 0.77, 0.5681], ["O", 0.535, 0.7271, 0.7095], ["O", 0.3509, 0.9802, 0.6], ["Si", 0.6532, 0.39, 0.8607], ["O", 0.8806, 0.5568, 0.5056], ["O", 0.1669, 0.3888, 0.8677], ["O", 0.1994, 0.5924, 0.7366], ["O", 0.6787, 0.0023, 0.7013], ["O", 0.6937, 0.516, 0.8798], ["Ta", 0.5218, 0.328, 0.6644], ["O", 0.7187, 0.7228, 0.4872], ["O", 0.1383, 0.3813, 0.7869], ["O", 0.426, 0.2225, 0.6302], ["Ta", 0.0752, 0.5198, 0.7608], ["Si", 0.6932, 0.961, 0.6538], ["O", 0.7099, 0.8248, 0.6461], ["O", 0.0696, 0.6155, 0.8082], ["O", 0.0243, 0.0381, 0.8939], ["O", 0.9395, 0.4611, 0.844], ["O", 0.2339, 0.1011, 0.9718], ["Ta", 0.7319, 0.1437, 0.5968], ["Si", 0.4605, 0.521, 0.8174], ["O", 0.1102, 0.0782, 0.4525], ["Si", 0.8288, 0.3343, 0.7289], ["O", 0.3381, 0.6355, 0.6833], ["Ta", 0.8212, 0.7099, 0.6217], ["O", 0.7141, 0.6686, 0.7534], ["O", 0.239, 0.2526, 0.4909], ["O", 0.6931, 0.2618, 0.6302], ["O", 0.2511, 0.654, 0.8811], ["Si", 0.296, 0.9283, 0.6429], ["O", 0.3315, 0.7817, 0.817], ["O", 0.0257, 0.3825, 0.6197], ["O", 0.4981, 0.3527, 0.547], ["O", 0.261, 0.028, 0.8968], ["O", 0.608, 0.5529, 0.5465], ["O", 0.115, 0.2312, 0.6726], ["O", 0.5369, 0.8338, 0.7812], ["O", 0.0453, 0.7136, 0.9537], ["O", 0.337, 0.4519, 0.8147], ["O", 0.384, 0.5482, 0.5722], ["O", 0.556, 0.4202, 0.8256], ["O", 0.9606, 0.2291, 0.8357], ["O", 0.6806, 0.255, 0.4889], ["O", 0.7412, 0.4479, 0.723], ["Si", 0.2331, 0.3569, 0.8242], ["O", 0.4947, 0.7196, 0.9517], ["Si", 0.3883, 0.8642, 0.7822], ["O", 0.1814, 0.6872, 0.4809], ["O", 0.5662, 0.2053, 0.7048], ["Si", 0.3059, 0.1272, 0.929], ["O", 0.4589, 0.341, 0.4634], ["O", 0.9276, 0.5784, 0.74], ["O", 0.6139, 0.2245, 0.9751], ["O", 0.4637, 0.6215, 0.8537], ["O", 0.4482, 0.1198, 0.9295], ["O", 0.8917, 0.8939, 0.979], ["O", 0.0478, 0.3083, 0.9369], ["Si", 0.3994, 0.753, 0.6974], ["O", 0.6536, 0.5771, 0.9831], ["Ta", 0.6488, 0.9666, 0.8238], ["O", 0.0972, 0.1269, 0.5391], ["O", 0.284, 0.0343, 0.6761], ["Ta", 0.8967, 0.1076, 0.8678], ["O", 0.4022, 0.3621, 0.9852], ["O", 0.2077, 0.2926, 0.575], ["O", 0.0282, 0.0016, 0.7022], ["O", 0.1557, 0.0081, 0.8284], ["Ta", 0.6118, 0.1464, 0.9236], ["O", 0.5911, 0.0528, 0.8652], ["O", 0.1073, 0.452, 0.6961], ["Si", 0.795, 0.5849, 0.7221], ["O", 0.9144, 0.3309, 0.6892], ["O", 0.4234, 0.4005, 0.6959], ["O", 0.6593, 0.8143, 0.8479], ["O", 0.1916, 0.1194, 0.7589], ["O", 0.8176, 0.5705, 0.5905], ["O", 0.892, 0.8965, 0.4592], ["O", 0.8031, 0.0316, 0.6318], ["Si", 0.8915, 0.3483, 0.8209], ["Si", 0.0957, 0.3839, 0.5759], ["Si", 0.9882, 0.5951, 0.8494], ["Ta", 0.5245, 0.2377, 0.5037], ["O", 0.7568, 0.3256, 0.8334], ["O", 0.6269, 0.0644, 0.7749], ["O", 0.3422, 0.827, 0.7366], ["O", 0.9759, 0.7631, 0.615], ["O", 0.1504, 0.5079, 0.5627], ["O", 0.5884, 0.0268, 0.6243], ["O", 0.0053, 0.3386, 0.54], ["O", 0.211, 0.7008, 0.5953], ["O", 0.3918, 0.9149, 0.9743], ["O", 0.871, 0.6778, 0.8456], ["O", 0.5442, 0.445, 0.6202], ["O", 0.2181, 0.4699, 0.946], ["O", 0.9089, 0.3611, 0.7706], ["O", 0.8108, 0.0057, 0.8324], ["Si", 0.0414, 0.3515, 0.6681], ["Si", 0.9733, 0.2004, 0.5329], ["Si", 0.1452, 0.7093, 0.9141], ["O", 0.0507, 0.6113, 0.8924], ["Ta", 0.7545, 0.6293, 0.536], ["Si", 0.5083, 0.4765, 0.5727], ["O", 0.1118, 0.6691, 0.6686]]}, "structure_after_r2scan": {"lattice_angstrom": [[11.361, 0.0, 0.0], [0.0, 11.361, 0.0], [0.0, 0.0, 32.15]], "sites_fractional": [["Ge", 0.0029, 0.9816, 0.4301], ["Ge", 0.1975, 0.2029, 0.4418], ["Ge", 0.9423, 0.5021, 0.453], ["Ge", 0.2645, 0.7572, 0.4476], ["Ge", 0.4549, 0.9838, 0.4394], ["Ge", 0.8045, 0.2396, 0.4493], ["Ge", 0.5046, 0.451, 0.4215], ["Ge", 0.7823, 0.7939, 0.4424], ["Ge", 0.1075, 0.3801, 0.4087], ["Ge", 0.3546, 0.1241, 0.3952], ["Ge", 0.1383, 0.8553, 0.3945], ["Ge", 0.3761, 0.6192, 0.4014], ["Ge", 0.6605, 0.3455, 0.3909], ["Ge", 0.8771, 0.1157, 0.3927], ["Ge", 0.6198, 0.8829, 0.4024], ["Ge", 0.8716, 0.6382, 0.3986], ["Ge", 0.0004, 0.2569, 0.3548], ["Ge", 0.2436, 0.9945, 0.3507], ["Ge", 0.0015, 0.7464, 0.3521], ["Ge", 0.2437, 0.495, 0.3572], ["Ge", 0.492, 0.2481, 0.3532], ["Ge", 0.7412, 0.9972, 0.3531], ["Ge", 0.5016, 0.747, 0.3558], ["Ge", 0.7528, 0.5056, 0.3522], ["Ge", 0.125, 0.125, 0.3092], ["Ge", 0.375, 0.375, 0.3092], ["Ge", 0.125, 0.625, 0.3092], ["Ge", 0.375, 0.875, 0.3092], ["Ge", 0.625, 0.125, 0.3092], ["Ge", 0.875, 0.375, 0.3092], ["Ge", 0.625, 0.625, 0.3092], ["Ge", 0.875, 0.875, 0.3092], ["Ge", 0.0, 0.0, 0.265], ["Ge", 0.25, 0.25, 0.265], ["Ge", 0.0, 0.5, 0.265], ["Ge", 0.25, 0.75, 0.265], ["Ge", 0.5, 0.0, 0.265], ["Ge", 0.75, 0.25, 0.265], ["Ge", 0.5, 0.5, 0.265], ["Ge", 0.75, 0.75, 0.265], ["Ge", 0.125, 0.375, 0.2209], ["Ge", 0.375, 0.125, 0.2209], ["Ge", 0.125, 0.875, 0.2209], ["Ge", 0.375, 0.625, 0.2209], ["Ge", 0.625, 0.375, 0.2209], ["Ge", 0.875, 0.125, 0.2209], ["Ge", 0.625, 0.875, 0.2209], ["Ge", 0.875, 0.625, 0.2209], ["Ge", 0.0, 0.25, 0.1767], ["Ge", 0.25, 0.0, 0.1767], ["Ge", 0.0, 0.75, 0.1767], ["Ge", 0.25, 0.5, 0.1767], ["Ge", 0.5, 0.25, 0.1767], ["Ge", 0.75, 0.0, 0.1767], ["Ge", 0.5, 0.75, 0.1767], ["Ge", 0.75, 0.5, 0.1767], ["Ge", 0.125, 0.125, 0.1325], ["Ge", 0.375, 0.375, 0.1325], ["Ge", 0.125, 0.625, 0.1325], ["Ge", 0.375, 0.875, 0.1325], ["Ge", 0.625, 0.125, 0.1325], ["Ge", 0.875, 0.375, 0.1325], ["Ge", 0.625, 0.625, 0.1325], ["Ge", 0.875, 0.875, 0.1325], ["Ge", 0.9998, 0.0063, 0.0844], ["Ge", 0.2503, 0.2462, 0.0879], ["Ge", 0.0055, 0.5019, 0.0873], ["Ge", 0.2511, 0.7464, 0.0865], ["Ge", 0.51, 0.9901, 0.0887], ["Ge", 0.7598, 0.24, 0.089], ["Ge", 0.4974, 0.5006, 0.0915], ["Ge", 0.7557, 0.7477, 0.0888], ["Ge", 0.1261, 0.3735, 0.042], ["Ge", 0.392, 0.1252, 0.0484], ["Ge", 0.1279, 0.8756, 0.0423], ["Ge", 0.3786, 0.6153, 0.0427], ["Ge", 0.6363, 0.379, 0.0551], ["Ge", 0.8758, 0.1338, 0.0339], ["Ge", 0.63, 0.8595, 0.0416], ["Ge", 0.8899, 0.6374, 0.0436], ["Ge", 0.9746, 0.307, 0.9895], ["Ge", 0.281, 0.9889, 0.0074], ["Ge", 0.9835, 0.7847, 0.9948], ["Ge", 0.2798, 0.4624, 0.9981], ["Ge", 0.5044, 0.2764, 0.0109], ["Ge", 0.7587, 0.978, 0.9971], ["Ge", 0.5482, 0.6855, 0.0022], ["Ge", 0.7614, 0.4963, 0.0116], ["O", 0.3508, 0.8039, 0.6584], ["Si", 0.1952, 0.5765, 0.6815], ["O", 0.2668, 0.2554, 0.9186], ["O", 0.5864, 0.2814, 0.8878], ["Si", 0.11, 0.7602, 0.6211], ["O", 0.121, 0.8368, 0.8812], ["Si", 0.3723, 0.7975, 0.9456], ["O", 0.8356, 0.3902, 0.4426], ["O", 0.3585, 0.01, 0.7927], ["Ta", 0.4536, 0.0926, 0.5912], ["O", 0.8547, 0.4053, 0.9795], ["Si", 0.6613, 0.124, 0.7293], ["O", 0.9192, 0.1919, 0.4838], ["O", 0.7775, 0.6214, 0.6692], ["O", 0.5875, 0.1375, 0.5569], ["O", 0.4856, 0.0882, 0.4815], ["Si", 0.2478, 0.5697, 0.5881], ["O", 0.8548, 0.1691, 0.5606], ["O", 0.705, 0.7363, 0.9262], ["Si", 0.2426, 0.0979, 0.8001], ["O", 0.488, 0.608, 0.7768], ["Si", 0.3619, 0.7272, 0.864], ["O", 0.2377, 0.7534, 0.9492], ["O", 0.238, 0.519, 0.6352], ["O", 0.369, 0.8724, 0.4627], ["Si", 0.1366, 0.9732, 0.8731], ["Si", 0.2119, 0.1938, 0.5392], ["Si", 0.5648, 0.7099, 0.7545], ["O", 0.7835, 0.1575, 0.9028], ["Ta", 0.1515, 0.0936, 0.6988], ["O", 0.3315, 0.124, 0.5531], ["O", 0.6742, 0.0131, 0.9519], ["O", 0.2676, 0.2282, 0.8198], ["Ta", 0.6905, 0.6737, 0.8779], ["O", 0.1565, 0.895, 0.6247], ["Si", 0.1685, 0.3586, 0.919], ["O", 0.4047, 0.8272, 0.8968], ["O", 0.774, 0.2109, 0.7376], ["O", 0.7398, 0.7572, 0.5682], ["O", 0.5173, 0.7309, 0.7081], ["O", 0.3826, 0.9481, 0.6019], ["Si", 0.6392, 0.3838, 0.8592], ["O", 0.8768, 0.5487, 0.5024], ["O", 0.1625, 0.3872, 0.8692], ["O", 0.156, 0.6252, 0.7368], ["O", 0.691, 0.0064, 0.7021], ["O", 0.676, 0.5032, 0.8834], ["Ta", 0.5175, 0.3206, 0.6614], ["O", 0.7216, 0.7221, 0.487], ["O", 0.1303, 0.4014, 0.7879], ["O", 0.4255, 0.2074, 0.6299], ["Ta", 0.0509, 0.5354, 0.7621], ["Si", 0.7092, 0.9711, 0.654], ["O", 0.7303, 0.8357, 0.6462], ["O", 0.0273, 0.6252, 0.8098], ["O", 0.0168, 0.0364, 0.8919], ["O", 0.9283, 0.4551, 0.8493], ["O", 0.2234, 0.0849, 0.969], ["Ta", 0.7276, 0.1498, 0.5966], ["Si", 0.455, 0.5288, 0.8176], ["O", 0.1152, 0.0736, 0.4541], ["Si", 0.8249, 0.3404, 0.7296], ["O", 0.3286, 0.6092, 0.6975], ["Ta", 0.8164, 0.7067, 0.6183], ["O", 0.7004, 0.6707, 0.7491], ["O", 0.2449, 0.2433, 0.4936], ["O", 0.6926, 0.2731, 0.6283], ["O", 0.2522, 0.6579, 0.8813], ["Si", 0.2908, 0.9174, 0.6388], ["O", 0.3361, 0.7923, 0.82], ["O", 0.0229, 0.3903, 0.6203], ["O", 0.4797, 0.3444, 0.5445], ["O", 0.2536, 0.0313, 0.8921], ["O", 0.6043, 0.5373, 0.5433], ["O", 0.1134, 0.2361, 0.6718], ["O", 0.5284, 0.843, 0.7776], ["O", 0.0272, 0.7346, 0.9471], ["O", 0.3296, 0.4642, 0.8176], ["O", 0.3779, 0.5488, 0.5683], ["O", 0.5498, 0.4263, 0.8229], ["O", 0.9496, 0.227, 0.8332], ["O", 0.6805, 0.2513, 0.4862], ["O", 0.7293, 0.446, 0.7215], ["Si", 0.2241, 0.3675, 0.8242], ["O", 0.47, 0.6979, 0.9552], ["Si", 0.3811, 0.8715, 0.7822], ["O", 0.1818, 0.6929, 0.4838], ["O", 0.5724, 0.2056, 0.7031], ["Si", 0.2972, 0.1211, 0.9278], ["O", 0.4602, 0.3383, 0.4586], ["O", 0.9098, 0.584, 0.734], ["O", 0.6025, 0.2323, 0.9706], ["O", 0.47, 0.6293, 0.8552], ["O", 0.4389, 0.1074, 0.9297], ["O", 0.8782, 0.892, 0.9794], ["O", 0.0442, 0.3077, 0.9386], ["Si", 0.3764, 0.7397, 0.7015], ["O", 0.6456, 0.5729, 0.9855], ["Ta", 0.6445, 0.9628, 0.8215], ["O", 0.0836, 0.1275, 0.5393], ["O", 0.2844, 0.0261, 0.6712], ["Ta", 0.888, 0.1044, 0.8658], ["O", 0.3974, 0.3651, 0.9862], ["O", 0.1977, 0.2918, 0.5756], ["O", 0.0322, 0.0, 0.6988], ["O", 0.1447, 0.0183, 0.8246], ["Ta", 0.6012, 0.1405, 0.9224], ["O", 0.5841, 0.0399, 0.8646], ["O", 0.1079, 0.4601, 0.6953], ["Si", 0.7767, 0.5846, 0.7174], ["O", 0.9161, 0.3396, 0.6914], ["O", 0.4153, 0.3852, 0.6934], ["O", 0.6524, 0.8058, 0.841], ["O", 0.1911, 0.1231, 0.7543], ["O", 0.8238, 0.5669, 0.5861], ["O", 0.8929, 0.8973, 0.4598], ["O", 0.8137, 0.0513, 0.6335], ["Si", 0.8816, 0.3493, 0.822], ["Si", 0.0883, 0.3852, 0.5754], ["Si", 0.9661, 0.5926, 0.8544], ["Ta", 0.5242, 0.2401, 0.4996], ["O", 0.7458, 0.325, 0.832], ["O", 0.6248, 0.0689, 0.7744], ["O", 0.3267, 0.8258, 0.7389], ["O", 0.9701, 0.7621, 0.6102], ["O", 0.1447, 0.5068, 0.5609], ["O", 0.6032, 0.0302, 0.6238], ["O", 0.9952, 0.3403, 0.5408], ["O", 0.2034, 0.7056, 0.5883], ["O", 0.3878, 0.9032, 0.9792], ["O", 0.8461, 0.6685, 0.8578], ["O", 0.5297, 0.439, 0.617], ["O", 0.2142, 0.4692, 0.9473], ["O", 0.8997, 0.3769, 0.7721], ["O", 0.8064, 0.9996, 0.8307], ["Si", 0.041, 0.357, 0.6683], ["Si", 0.9637, 0.2039, 0.5304], ["Si", 0.1379, 0.716, 0.9116], ["O", 0.053, 0.6074, 0.8919], ["Ta", 0.7498, 0.6178, 0.5331], ["Si", 0.4976, 0.4694, 0.5692], ["O", 0.1167, 0.6885, 0.6644]]}, "definitions": "The barrier for holes is the channel's valence edge less the insulator's, and that for electrons is the insulator's conduction edge less the channel's. By our own rule, the glass's valence edge passes over one filled level for every 20 anions, which in oxides usually puts it 0.2 to 0.7 eV under the highest, and with nitrogen can put it further. Its conduction edge passes over up to as many empty levels that are spread over fewer than ten atoms.", "run_times": ["r²SCAN and HSE06 on the channel's crystal in our DFT code (8 atoms): 44 s on 16 vCPUs (Intel Xeon).", "melt, quench and vibrations of the glass with PET-MAD, 6 runs (107 atoms): 2,480 to 3,565 s each on 4 vCPUs (AMD EPYC).", "r²SCAN relaxation of the glass in our DFT code, 6 runs (107 atoms): 156 to 542 s each on 16 vCPUs (Intel Xeon).", "levels of the glass in our DFT code, once with HSE06 and twice with dielectric-dependent PBE0, 6 runs (107 atoms): 221 to 719 s each on 16 vCPUs (AMD EPYC, Intel Xeon).", "melt and quench of the insulator on the channel with PET-MAD, 10 runs (230 atoms): 543 to 1,361 s each on 16 vCPUs (AMD EPYC, Intel Xeon).", "r²SCAN relaxation of the stack in our DFT code, 10 runs (230 atoms): 227 to 600 s each on 16 vCPUs (AMD EPYC, Intel Xeon)."]}